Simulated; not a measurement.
{"formula": "Ag3MoCl7", "space_group": "Cm", "property": "magnetic ground state among collinear orders", "method": {"name": "r²SCAN+U+rVV10 (U = 2.7 eV on Mo)", "program": "dft", "known_error": "On oxides and halides with a U in our tests, it told rightly whether a magnet has a net moment or is an antiferromagnet in 158 of 184, missed measured ordered moments by 0.3 μB on average, and gave an order to 10 of 11 that really have none. Its competing phases and elements may have used any of our builds. Put on one zero, their energies agreed within 0.13 meV per atom in nine of ten, but about one magnetic run in fifty ended in another state."}, "notes": ["The moments are spins alone, and a site's is that within a sphere whose radius is about 0.4 of its atom's shortest bond. That holds only a third to three quarters of a 4d or 5d ion's spin.", "A label such as Ag2 counts that element's sites, in the structure's order."], "caution": "Some of these results are doubtful; see the notes after them.", "structure": {"cell": {"a": 12.163, "b": 7.193, "c": 7.602, "beta": 123.52}, "sites": [["Ag", "2a", 0, 0, 0], ["Ag", "4b", 0.042, 0.2685, 0.4595], ["Mo", "2a", 0.645, 0, -0.0173], ["Cl", "2a", 0.1449, 0, 0.391], ["Cl", "2a", 0.5345, 0, 0.1693], ["Cl", "2a", 0.7361, 0, 0.7607], ["Cl", "4b", -0.0169, 0.2684, 0.7439], ["Cl", "4b", 0.2866, 0.2565, 0.1839]], "relaxed_in": "r²SCAN+U+rVV10 (U = 2.7 eV on Mo)", "starting_structure": "a calculated one from the Alexandria database"}, "values": {"magnetic_order": "ferromagnetic", "kind_of_order_is_decided_in_this_method": true, "net_moment_μB_per_formula_unit": 2.0, "magnetisation_T": 0.084, "site_moments_μB": {"Ag2": -0.04, "Mo": 1.59, "Cl5": -0.03}, "list_of_orders": [{"order": "parallel spins", "energy_meV_per_magnetic_atom": 0}, {"order": "spins opposed in half of the Mo–Mo pairs at 7.07 Å, none at 7.19 Å and half at 7.53 Å", "energy_meV_per_magnetic_atom": 2.5}, {"order": "spins opposed in none of the Mo–Mo pairs at 7.07 Å, none at 7.19 Å and all at 7.53 Å", "energy_meV_per_magnetic_atom": 2.5}, {"order": "spins opposed in half of the Mo–Mo pairs at 7.07 Å, all at 7.19 Å and half at 7.53 Å", "energy_meV_per_magnetic_atom": 3.3}, {"order": "spins opposed in all of the Mo–Mo pairs at 7.07 Å, none at 7.19 Å and all at 7.53 Å", "energy_meV_per_magnetic_atom": 4.6}]}, "ground_state": {"method": "r²SCAN+U+rVV10", "program": "dft", "energy_above_hull_meV_per_atom": 84}, "notes_on_the_results": {"notes": ["By their coarse meshes of k-points, the list's energies can be several meV off.", "The crystal's relaxation moved far from the starting structure.", "This is the lowest state found from 11 collinear starts. The list's distances and energies, per Mo, are from rougher runs with fewer k-points, on the structure relaxed from parallel spins. With the full k-points, and relaxed only where that promised a gain, the best other state (spins opposed in none of the pairs at 7.07 Å, none at 7.19 Å and all at 7.53 Å) lies 2.3 meV per Mo higher. The list leaves out further states, from +5.2 up.", "The electrons with a U may settle in several states, and this is the lowest that a search found in this cell.", "The gap in r²SCAN+U+rVV10 may be too narrow, but a U on Mo or W can also open a gap in a crystal that is really a metal."]}}